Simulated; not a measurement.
{"formula": "YSc2Ru", "space_group": "P4/mmm", "property": "relaxed structure and formation energy", "method": {"name": "r²SCAN", "program": "dft", "known_error": "On alloys and other crystals with few anions or none in our tests, it missed measured formation enthalpies by 0.05 eV per atom and volumes by 1.5% on average. Its competing phases and elements may have used any of our builds. Put on one zero, their energies agreed within 0.13 meV per atom in nine of ten, but about one magnetic run in fifty ended in another state."}, "notes": ["A learned potential took the relaxation's first steps, and DFT finished it. No distortion of lower symmetry was looked for, except any that an order of spins or orbitals brings, so the crystal may be unstable against one.", "The hull is built from a list of measured and predicted phases of these elements, in the same method. Most of those were relaxed by a learned potential and then loosely by DFT, which in a few left the potential's cell as it was.", "In our tests the cohesive energies of 22 transition metals missed by 0.4 eV per atom on average, and a compound carries its elements' errors in proportion.", "The states at the Fermi level are averaged over about 0.1 eV.", "The formation energy is relative to hcp Y (ferromagnetic in r²SCAN, unlike the real metal; the moments lower that metal by about 40 meV per Y atom), hcp Sc (ferromagnetic in r²SCAN, unlike the real metal; the moments lower that metal by about 40 meV per Sc atom) and hcp Ru.", "Our list of phases has no other structure of this formula, so none was compared."], "structure": {"cell": {"a": 3.257, "c": 8.563}, "sites": [["Y", "1a", 0, 0, 0], ["Sc", "2h", 0.5, 0.5, 0.3234], ["Ru", "1b", 0, 0, 0.5]], "relaxed_in": "r²SCAN", "before_relaxation": {"source": "a calculated one from the Alexandria database", "space_group": "P4/mmm", "cell": {"a": 3.275, "c": 8.389}, "sites": [["Y", "1a", 0, 0, 0], ["Sc", "2h", 0.5, 0.5, 0.3188], ["Ru", "1b", 0, 0, 0.5]]}}, "values": {"formation_energy_eV_per_atom": -0.317, "energy_above_hull_meV_per_atom": 63, "cohesive_energy_eV_per_atom": 4.94, "band_gap_eV": 0.0, "states_at_fermi_level_per_eV_per_atom": 0.97, "unenhanced_sommerfeld_coefficient_mJ_per_K2_per_mol_of_atoms": 2.29, "density_g_per_cm3": 5.12, "volume_Å3_per_atom": 22.72, "magnetic_order": "none", "dimensions_of_bonding": 3, "is_polar": false, "nearest_neighbours_Å": {"Sc–Ru": 2.76, "Y–Y": 3.26}, "neighbours": {"Y": "4 Y at 3.26 Å and 8 Sc at 3.60 Å [cuboctahedron]", "Sc": "4 Ru at 2.76 Å, 5 Sc (1 at 3.03 and 4 at 3.26 Å) and 4 Y at 3.60 Å", "Ru": "8 Sc at 2.76 Å [cube]"}, "shortest_distances_of_other_pairs_Å": {"Ru–Ru": 3.26}, "lowest_mixture_of_other_formulas": [{"formula": "Sc2Ru", "space_group": "I4/mmm", "share_of_atoms": 0.75, "formation_energy_eV_per_atom": -0.506, "structure_is_from": "OQMD"}, {"formula": "Y", "share_of_atoms": 0.25}], "energy_above_that_mixture_meV_per_atom": 63}, "notes_on_the_results": {"notes": ["No lower state came from starting with parallel or opposed spins. The first, coarse run had moments, which died in the relaxation."]}, "run_times": {"relaxation_and_ground_state": ["The learned potential PET-MAD, first guess at the structure, which DFT may not use (4 atoms): 13 s on 4 vCPUs (AMD EPYC).", "r²SCAN single point, 17 runs: from 5 s (4 atoms, 100 k-points, spin-polarised) to 39 s (8 atoms, 200 k-points, spin-polarised, light settings) on 4 vCPUs (AMD EPYC), summing to 3.6 min.", "r²SCAN relaxation, 2 runs (4 atoms, 384 k-points, spin-polarised, 5 steps): 16 to 30 s each on 4 vCPUs.", "r²SCAN relaxation (4 atoms, 2,250 k-points, 4 steps): 6 s on 16 vCPUs (AMD EPYC).", "r²SCAN single point with band energies (4 atoms, 486 k-points, bands at 234 k-points): 11 s on 4 vCPUs (AMD EPYC).", "Together these used 21 vCPU-minutes."]}}